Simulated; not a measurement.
{"series": "A free film of tetragonal (P4₂/nmc) HfO2 with (001) faces, at its crystal's own lattice, bare", "what_changes": "the thickness", "about": "These values are gathered from the members' own records, and the series may have further members that aren't given here. A pair of members is compared in the methods that have both. The methods disagree on it if two put it in opposite orders, each by more than any stated margin, and it's otherwise too close to tell if one is within that margin. Signs are counted likewise. A percentage is null where the mean size is within the margin. Agreement between methods doesn't show that they're right.", "quantities": [{"quantity": "the mean surface energy of its two faces, in J/m²", "methods_and_checks": ["Single points, in VASP unless another code is named, on r²SCAN+rVV10 structures that the learned potential PET-MAD searched, at 0 K with static nuclei. One-shot HSE06 is HSE06's energy and levels on r²SCAN+rVV10's orbitals, without self-consistency. r²SCAN+rVV10's bare surface energies, as means over Wulff shapes, against 17 measured on oxides, nearly all by calorimetry on powders: 28% off on average (our mark is 25%), and 7 are too large in size; the changes between them are 79% off (mark 50%), and 37 of 49 go the right way. This missed our marks. The measurements disagree too: monoclinic ZrO2 has 3.45 J/m² by its heat of solution (Radha et al., 2009), and 1.93 by that of adsorbing water (Drazin and Castro, 2015). r²SCAN+rVV10's shifts of the outer atoms, against 18 from diffraction on TiO2, Al2O3, MgO and ZnO: 64% off on average (our mark is 40%), and 12 are too large in size; 16 of 18 have the right sign. This missed our marks. A search with twice the effort, from another seed, found a lower form, by over 0.02 J/m², in 0 of 40 bare films that keep their phase. The largest gain was 0.00 J/m², or 0% of their mean surface energy. The records give the forms so found, but a film with no such start may have missed as much."], "members": [{"member": "2 layers", "note": "It keeps its phase only while its symmetry is held.", "r²SCAN+rVV10": 1.633, "r²SCAN": 1.376, "PBEsol": 1.327, "LDA": 1.609, "one-shot HSE06": 1.222, "HSE06": 1.218}, {"member": "3 layers", "note": "It keeps its phase only while its symmetry is held.", "r²SCAN+rVV10": 1.717, "r²SCAN": 1.442, "PBEsol": 1.397, "LDA": 1.692, "one-shot HSE06": 1.291, "HSE06": 1.288}, {"member": "4 layers", "note": "A film that we count as having left this phase is 0.08 J/m² lower in r²SCAN+rVV10.", "r²SCAN+rVV10": 1.753, "r²SCAN": 1.471, "PBEsol": 1.428, "LDA": 1.729, "one-shot HSE06": 1.322, "HSE06": 1.318}, {"member": "5 layers", "note": "A film that we count as having left this phase is 0.13 J/m² lower in r²SCAN+rVV10. Any faces with which it leaves its phase are passed over, so its faces needn't be those that it has at other thicknesses.", "r²SCAN+rVV10": 1.765, "r²SCAN": 1.48, "PBEsol": 1.437, "LDA": 1.74, "one-shot HSE06": 1.332, "HSE06": 1.328}, {"member": "6 layers", "note": "A film that we count as having left this phase is 0.19 J/m² lower in r²SCAN+rVV10. Any faces with which it leaves its phase are passed over, so its faces needn't be those that it has at other thicknesses.", "r²SCAN+rVV10": 1.775, "r²SCAN": 1.486, "PBEsol": 1.444, "LDA": 1.748, "one-shot HSE06": 1.333, "HSE06": 1.329}, {"member": "7 layers", "r²SCAN+rVV10": 1.775, "r²SCAN": 1.486, "PBEsol": 1.443, "LDA": 1.748, "one-shot HSE06": 1.335, "HSE06": 1.332}, {"member": "8 layers", "r²SCAN+rVV10": 1.777, "r²SCAN": 1.487, "PBEsol": 1.447, "LDA": 1.755, "one-shot HSE06": 1.336, "HSE06": 1.332}, {"member": "12 layers", "r²SCAN+rVV10": 1.778, "r²SCAN": 1.484, "PBEsol": 1.445, "LDA": 1.755, "one-shot HSE06": 1.329}], "agreement": {"margin": 0.02, "all methods": {"on_each_member's_sign": {"agree": 8, "disagree": 0}, "on_each_pair's_order": {"agree": 13, "disagree": 0, "too_close_to_tell": 15}}, "r²SCAN against r²SCAN+rVV10": {"on_each_member's_sign": {"agree": 8, "disagree": 0}, "on_each_pair's_order": {"agree": 13, "disagree": 0, "too_close_to_tell": 15}, "mean_difference": -0.283, "mean_absolute_difference_as_percent_of_the_mean_size": 16.2, "mean_absolute_difference_in_changes_between_members_as_percent_of_their_mean_size": 25.8}, "PBEsol against r²SCAN+rVV10": {"on_each_member's_sign": {"agree": 8, "disagree": 0}, "on_each_pair's_order": {"agree": 13, "disagree": 0, "too_close_to_tell": 15}, "mean_difference": -0.326, "mean_absolute_difference_as_percent_of_the_mean_size": 18.6, "mean_absolute_difference_in_changes_between_members_as_percent_of_their_mean_size": 19.3}, "LDA against r²SCAN+rVV10": {"on_each_member's_sign": {"agree": 8, "disagree": 0}, "on_each_pair's_order": {"agree": 15, "disagree": 0, "too_close_to_tell": 13}, "mean_difference": -0.0246, "mean_absolute_difference_as_percent_of_the_mean_size": 1.4, "mean_absolute_difference_in_changes_between_members_as_percent_of_their_mean_size": 4.2}, "one-shot HSE06 against r²SCAN+rVV10": {"on_each_member's_sign": {"agree": 8, "disagree": 0}, "on_each_pair's_order": {"agree": 13, "disagree": 0, "too_close_to_tell": 15}, "mean_difference": -0.434, "mean_absolute_difference_as_percent_of_the_mean_size": 24.9, "mean_absolute_difference_in_changes_between_members_as_percent_of_their_mean_size": 27.5}, "HSE06 against r²SCAN+rVV10": {"on_each_member's_sign": {"agree": 7, "disagree": 0}, "on_each_pair's_order": {"agree": 11, "disagree": 0, "too_close_to_tell": 10}, "mean_difference": -0.436, "mean_absolute_difference_as_percent_of_the_mean_size": 25.0, "mean_absolute_difference_in_changes_between_members_as_percent_of_their_mean_size": 23.3}}}, {"quantity": "the film's energy over the compound's usual crystal, in meV per cation", "methods_and_checks": ["Single points, in VASP unless another code is named, on r²SCAN+rVV10 structures that the learned potential PET-MAD searched, at 0 K with static nuclei. One-shot HSE06 is HSE06's energy and levels on r²SCAN+rVV10's orbitals, without self-consistency. r²SCAN+rVV10's bare surface energies, as means over Wulff shapes, against 17 measured on oxides, nearly all by calorimetry on powders: 28% off on average (our mark is 25%), and 7 are too large in size; the changes between them are 79% off (mark 50%), and 37 of 49 go the right way. This missed our marks. The measurements disagree too: monoclinic ZrO2 has 3.45 J/m² by its heat of solution (Radha et al., 2009), and 1.93 by that of adsorbing water (Drazin and Castro, 2015). r²SCAN+rVV10's shifts of the outer atoms, against 18 from diffraction on TiO2, Al2O3, MgO and ZnO: 64% off on average (our mark is 40%), and 12 are too large in size; 16 of 18 have the right sign. This missed our marks. A search with twice the effort, from another seed, found a lower form, by over 0.02 J/m², in 0 of 40 bare films that keep their phase. The largest gain was 0.00 J/m², or 0% of their mean surface energy. The records give the forms so found, but a film with no such start may have missed as much."], "members": [{"member": "2 layers", "note": "It keeps its phase only while its symmetry is held.", "r²SCAN+rVV10": 1423.4, "r²SCAN": 1239.3, "PBEsol": 1187.9, "LDA": 1391.2, "one-shot HSE06": 1124.6, "HSE06": 1121.4}, {"member": "3 layers", "note": "It keeps its phase only while its symmetry is held.", "r²SCAN+rVV10": 1036.0, "r²SCAN": 910.4, "PBEsol": 873.9, "LDA": 1009.4, "one-shot HSE06": 838.5, "HSE06": 835.9}, {"member": "4 layers", "note": "A film that we count as having left this phase is 0.08 J/m² lower in r²SCAN+rVV10.", "r²SCAN+rVV10": 823.0, "r²SCAN": 730.9, "PBEsol": 701.4, "LDA": 800.4, "one-shot HSE06": 679.8, "HSE06": 677.6}, {"member": "5 layers", "note": "A film that we count as having left this phase is 0.13 J/m² lower in r²SCAN+rVV10. Any faces with which it leaves its phase are passed over, so its faces needn't be those that it has at other thicknesses.", "r²SCAN+rVV10": 688.0, "r²SCAN": 617.2, "PBEsol": 590.9, "LDA": 666.7, "one-shot HSE06": 578.1, "HSE06": 576.1}, {"member": "6 layers", "note": "A film that we count as having left this phase is 0.19 J/m² lower in r²SCAN+rVV10. Any faces with which it leaves its phase are passed over, so its faces needn't be those that it has at other thicknesses.", "r²SCAN+rVV10": 597.1, "r²SCAN": 540.4, "PBEsol": 516.6, "LDA": 576.9, "one-shot HSE06": 507.9, "HSE06": 506.2}, {"member": "7 layers", "r²SCAN+rVV10": 530.1, "r²SCAN": 484.3, "PBEsol": 462.0, "LDA": 510.8, "one-shot HSE06": 458.2, "HSE06": 456.6}, {"member": "8 layers", "r²SCAN+rVV10": 480.3, "r²SCAN": 442.3, "PBEsol": 421.7, "LDA": 462.7, "one-shot HSE06": 420.4, "HSE06": 418.9}, {"member": "12 layers", "r²SCAN+rVV10": 362.9, "r²SCAN": 343.8, "PBEsol": 325.9, "LDA": 346.7, "one-shot HSE06": 331.2}], "agreement": {"margin": 3.0, "all methods": {"on_each_member's_sign": {"agree": 8, "disagree": 0}, "on_each_pair's_order": {"agree": 28, "disagree": 0}}, "r²SCAN against r²SCAN+rVV10": {"on_each_member's_sign": {"agree": 8, "disagree": 0}, "on_each_pair's_order": {"agree": 28, "disagree": 0}, "mean_difference": -79.0, "mean_absolute_difference_as_percent_of_the_mean_size": 10.6, "mean_absolute_difference_in_changes_between_members_as_percent_of_their_mean_size": 15.6}, "PBEsol against r²SCAN+rVV10": {"on_each_member's_sign": {"agree": 8, "disagree": 0}, "on_each_pair's_order": {"agree": 28, "disagree": 0}, "mean_difference": -108.0, "mean_absolute_difference_as_percent_of_the_mean_size": 14.5, "mean_absolute_difference_in_changes_between_members_as_percent_of_their_mean_size": 18.7}, "LDA against r²SCAN+rVV10": {"on_each_member's_sign": {"agree": 8, "disagree": 0}, "on_each_pair's_order": {"agree": 28, "disagree": 0}, "mean_difference": -22.0, "mean_absolute_difference_as_percent_of_the_mean_size": 3.0, "mean_absolute_difference_in_changes_between_members_as_percent_of_their_mean_size": 1.5}, "one-shot HSE06 against r²SCAN+rVV10": {"on_each_member's_sign": {"agree": 8, "disagree": 0}, "on_each_pair's_order": {"agree": 28, "disagree": 0}, "mean_difference": -125.0, "mean_absolute_difference_as_percent_of_the_mean_size": 16.9, "mean_absolute_difference_in_changes_between_members_as_percent_of_their_mean_size": 25.0}, "HSE06 against r²SCAN+rVV10": {"on_each_member's_sign": {"agree": 7, "disagree": 0}, "on_each_pair's_order": {"agree": 21, "disagree": 0}, "mean_difference": -141.0, "mean_absolute_difference_as_percent_of_the_mean_size": 17.7, "mean_absolute_difference_in_changes_between_members_as_percent_of_their_mean_size": 25.3}}}, {"quantity": "the film's gap, in eV", "methods_and_checks": ["Single points, in VASP unless another code is named, on r²SCAN+rVV10 structures that the learned potential PET-MAD searched, at 0 K with static nuclei. One-shot HSE06 is HSE06's energy and levels on r²SCAN+rVV10's orbitals, without self-consistency. The crystals' ionisation energies in HSE06, one-shot or self-consistent, against 9 from photoemission on oxides and GaN: 7% off on average (our mark is 10%), and 3 are too large in size; the changes between them are 71% off (mark 50%), and 24 of 27 go the right way. This missed our marks. A search with twice the effort, from another seed, found a lower form, by over 0.02 J/m², in 0 of 40 bare films that keep their phase. The largest gain was 0.00 J/m², or 0% of their mean surface energy. The records give the forms so found, but a film with no such start may have missed as much. One-shot gaps are wider than self-consistent ones by 10% in TiO2, 32% in CeO2, and within 5% of them in our other compounds that had both."], "members": [{"member": "2 layers", "note": "It keeps its phase only while its symmetry is held.", "r²SCAN+rVV10": 4.5, "one-shot HSE06": 5.76, "HSE06": 5.64}, {"member": "3 layers", "note": "It keeps its phase only while its symmetry is held.", "r²SCAN+rVV10": 4.3, "one-shot HSE06": 5.57, "HSE06": 5.45}, {"member": "4 layers", "note": "A film that we count as having left this phase is 0.08 J/m² lower in r²SCAN+rVV10.", "r²SCAN+rVV10": 4.24, "one-shot HSE06": 5.51, "HSE06": 5.39}, {"member": "5 layers", "note": "A film that we count as having left this phase is 0.13 J/m² lower in r²SCAN+rVV10. Any faces with which it leaves its phase are passed over, so its faces needn't be those that it has at other thicknesses.", "r²SCAN+rVV10": 4.21, "one-shot HSE06": 5.48, "HSE06": 5.36}, {"member": "6 layers", "note": "A film that we count as having left this phase is 0.19 J/m² lower in r²SCAN+rVV10. Any faces with which it leaves its phase are passed over, so its faces needn't be those that it has at other thicknesses.", "r²SCAN+rVV10": 4.23, "one-shot HSE06": 5.5, "HSE06": 5.38}, {"member": "7 layers", "r²SCAN+rVV10": 4.21, "one-shot HSE06": 5.48, "HSE06": 5.36}, {"member": "8 layers", "r²SCAN+rVV10": 4.21, "one-shot HSE06": 5.48, "HSE06": 5.36}, {"member": "12 layers", "r²SCAN+rVV10": 4.25, "one-shot HSE06": 5.52}], "agreement": {"margin": 0.05, "all methods": {"on_each_member's_sign": {"agree": 8, "disagree": 0}, "on_each_pair's_order": {"agree": 12, "disagree": 0, "too_close_to_tell": 16}}, "one-shot HSE06 against r²SCAN+rVV10": {"on_each_member's_sign": {"agree": 8, "disagree": 0}, "on_each_pair's_order": {"agree": 12, "disagree": 0, "too_close_to_tell": 16}, "mean_difference": 1.27, "mean_absolute_difference_as_percent_of_the_mean_size": 29.7, "mean_absolute_difference_in_changes_between_members_as_percent_of_their_mean_size": 2.7}, "HSE06 against r²SCAN+rVV10": {"on_each_member's_sign": {"agree": 7, "disagree": 0}, "on_each_pair's_order": {"agree": 11, "disagree": 0, "too_close_to_tell": 10}, "mean_difference": 1.15, "mean_absolute_difference_as_percent_of_the_mean_size": 26.9, "mean_absolute_difference_in_changes_between_members_as_percent_of_their_mean_size": 2.8}}}, {"quantity": "the crystal's ionisation energy through the film's faces, as their mean, in eV", "methods_and_checks": ["Single points, in VASP unless another code is named, on r²SCAN+rVV10 structures that the learned potential PET-MAD searched, at 0 K with static nuclei. One-shot HSE06 is HSE06's energy and levels on r²SCAN+rVV10's orbitals, without self-consistency. The crystals' ionisation energies in HSE06, one-shot or self-consistent, against 9 from photoemission on oxides and GaN: 7% off on average (our mark is 10%), and 3 are too large in size; the changes between them are 71% off (mark 50%), and 24 of 27 go the right way. This missed our marks. A search with twice the effort, from another seed, found a lower form, by over 0.02 J/m², in 0 of 40 bare films that keep their phase. The largest gain was 0.00 J/m², or 0% of their mean surface energy. The records give the forms so found, but a film with no such start may have missed as much. One-shot gaps are wider than self-consistent ones by 10% in TiO2, 32% in CeO2, and within 5% of them in our other compounds that had both."], "members": [{"member": "2 layers", "note": "It keeps its phase only while its symmetry is held.", "r²SCAN+rVV10": 7.64, "one-shot HSE06": 8.35, "HSE06": 8.37}, {"member": "3 layers", "note": "It keeps its phase only while its symmetry is held.", "r²SCAN+rVV10": 8.07, "one-shot HSE06": 8.79, "HSE06": 8.8}, {"member": "4 layers", "note": "A film that we count as having left this phase is 0.08 J/m² lower in r²SCAN+rVV10.", "r²SCAN+rVV10": 8.18, "one-shot HSE06": 8.9, "HSE06": 8.92}, {"member": "5 layers", "note": "A film that we count as having left this phase is 0.13 J/m² lower in r²SCAN+rVV10. Any faces with which it leaves its phase are passed over, so its faces needn't be those that it has at other thicknesses.", "r²SCAN+rVV10": 8.28, "one-shot HSE06": 9.0, "HSE06": 9.02}, {"member": "6 layers", "note": "A film that we count as having left this phase is 0.19 J/m² lower in r²SCAN+rVV10. Any faces with which it leaves its phase are passed over, so its faces needn't be those that it has at other thicknesses.", "r²SCAN+rVV10": 8.31, "one-shot HSE06": 9.02, "HSE06": 9.04}, {"member": "7 layers", "r²SCAN+rVV10": 8.33, "one-shot HSE06": 9.05, "HSE06": 9.07}, {"member": "8 layers", "r²SCAN+rVV10": 8.35, "one-shot HSE06": 9.06, "HSE06": 9.09}, {"member": "12 layers", "r²SCAN+rVV10": 8.39, "one-shot HSE06": 9.1}], "agreement": {"margin": 0.05, "all methods": {"on_each_member's_sign": {"agree": 8, "disagree": 0}, "on_each_pair's_order": {"agree": 21, "disagree": 0, "too_close_to_tell": 7}}, "one-shot HSE06 against r²SCAN+rVV10": {"on_each_member's_sign": {"agree": 8, "disagree": 0}, "on_each_pair's_order": {"agree": 21, "disagree": 0, "too_close_to_tell": 7}, "mean_difference": 0.715, "mean_absolute_difference_as_percent_of_the_mean_size": 8.7, "mean_absolute_difference_in_changes_between_members_as_percent_of_their_mean_size": 2.2}, "HSE06 against r²SCAN+rVV10": {"on_each_member's_sign": {"agree": 7, "disagree": 0}, "on_each_pair's_order": {"agree": 16, "disagree": 0, "too_close_to_tell": 5}, "mean_difference": 0.736, "mean_absolute_difference_as_percent_of_the_mean_size": 9.0, "mean_absolute_difference_in_changes_between_members_as_percent_of_their_mean_size": 2.2}}}, {"quantity": "the mean surface stress, in N/m", "methods_and_checks": ["Single points, in VASP unless another code is named, on r²SCAN+rVV10 structures that the learned potential PET-MAD searched, at 0 K with static nuclei. One-shot HSE06 is HSE06's energy and levels on r²SCAN+rVV10's orbitals, without self-consistency. It hasn't been checked against measurements. A search with twice the effort, from another seed, found a lower form, by over 0.02 J/m², in 0 of 40 bare films that keep their phase. The largest gain was 0.00 J/m², or 0% of their mean surface energy. The records give the forms so found, but a film with no such start may have missed as much."], "members": [{"member": "2 layers", "note": "It keeps its phase only while its symmetry is held.", "r²SCAN+rVV10": 1.86}, {"member": "3 layers", "note": "It keeps its phase only while its symmetry is held.", "r²SCAN+rVV10": 2.09}, {"member": "4 layers", "note": "A film that we count as having left this phase is 0.08 J/m² lower in r²SCAN+rVV10.", "r²SCAN+rVV10": 2.21}, {"member": "5 layers", "note": "A film that we count as having left this phase is 0.13 J/m² lower in r²SCAN+rVV10. Any faces with which it leaves its phase are passed over, so its faces needn't be those that it has at other thicknesses.", "r²SCAN+rVV10": 2.26}, {"member": "6 layers", "note": "A film that we count as having left this phase is 0.19 J/m² lower in r²SCAN+rVV10. Any faces with which it leaves its phase are passed over, so its faces needn't be those that it has at other thicknesses.", "r²SCAN+rVV10": 1.98}, {"member": "7 layers", "r²SCAN+rVV10": 2.14}, {"member": "8 layers", "r²SCAN+rVV10": 2.15}, {"member": "12 layers", "r²SCAN+rVV10": 1.82}]}]}